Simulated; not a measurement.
{"formula": "CsNpOsO6", "space_group": "Imma", "property": "band gap", "method": {"name": "HSE06, without phonons or spin–orbit coupling", "program": "dft", "known_error": "We have no test on such magnets, and in our tests on four magnetic dioxides of actinides HSE06 missed the measured gap by 0.3 eV on average."}, "notes": ["HSE06 with spin–orbit coupling isn't set up here for magnets.", "Spin–orbit coupling, which is left out, splits a partly filled f shell, and may change this gap markedly.", "Coordinates of k are in the reciprocal axes of the conventional cell.", "The remaining notes are on the crystal's structure and ground state.", "A partly filled 5f shell has several states in r²SCAN, and a calculation can end in one that is up to 0.1 eV per atom above the lowest, with another gap and another ranking of the magnetic orders.", "The ground state's moments on neptunium are the spins alone, without the orbital moments that spin–orbit coupling brings. The real moments on neptunium, and their order, may be quite different, or they may vanish.", "r²SCAN puts the filled 5f levels of neptunium too high and the empty ones too low, so the real gap may be much wider than r²SCAN's, as it was by 1.5 to 2 eV in our tests of three dioxides.", "The ground state's two gaps alone don't show whether spin–orbit coupling has inverted the bands.", "The magnetic orders were compared without spin–orbit coupling, which is strong on Os, and can change which is lowest.", "r²SCAN can choose the wrong magnetic order, or give one to a crystal that really has none."], "caution": "Some of these results are doubtful; see the notes after them.", "structure": {"cell": {"a": 7.284, "b": 7.768, "c": 10.551}, "sites": [["Cs", "4e", 0, 0.25, 0.6105], ["Np", "4a", 0, 0, 0], ["Os", "4c", 0.25, 0.25, 0.25], ["O", "4e", 0, 0.25, 0.2945], ["O", "4e", 0, 0.25, 0.9238], ["O", "16j", 0.2037, 0.0722, 0.1238]], "relaxed_in": "r²SCAN", "starting_structure": "a calculated one from the Alexandria database"}, "values": {"band_gap_eV": 1.48, "gap_type": "indirect", "valence_top_at": "zone-boundary point k = (0.5, 0, 0.5)", "conduction_bottom_at": "zone-boundary point k = (0, 0, 1)", "least_direct_gap_eV": 1.52, "least_direct_gap_at": "zone-boundary point k = (0.5, 0, 0.5)", "band_gap_with_spin_orbit_eV": null}, "ground_state": {"method": "r²SCAN", "program": "dft", "energy_above_hull_meV_per_atom": 0, "band_gap_eV": 0.44, "band_gap_with_spin_orbit_eV": 0.29, "magnetic_order": "antiferromagnetic"}, "notes_on_the_results": {"notes": ["HSE06 can hold up moments and open a false gap in a compound of a 4d or 5d metal that is really a metal, as many ruthenates and molybdates are.", "The remaining notes are on the crystal's structure and ground state.", "In its magnetic order, a distortion shifts atoms by up to 0.01 Å, which is averaged out in the structure that is given."]}, "run_times": {"this_property": ["HSE06 single point with band energies, 2 runs (18 atoms, 3×3×3 k-mesh, spin-polarised): 8.7 min (bands at 9 k-points) and 12 min (bands at 7 k-points) on 16 vCPUs (Intel Xeon).", "PBEsol+U single point, 2 runs (18 atoms, 2×2×2 k-mesh, spin-polarised): 12 to 20 s each on 4 vCPUs.", "PBEsol+U search for the lowest filling of the orbitals (18 atoms, 2×2×2 k-mesh, spin-polarised, light settings): 60 s on 4 vCPUs (Intel Xeon).", "Together these used 5.5 vCPU-hours."]}}